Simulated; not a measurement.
{"material": "C2/m Ni₃Sn₄(001) on C2/m TiO(20-1)", "family": "joints between two conductors", "design": {"substrate": "TiO", "film": "Ni3Sn4", "fit": 1}, "method": "One abrupt interface between two stoichiometric slabs in vacuum, at 0 K, with the film strained to the substrate. Indices are on the axes of each space group's standard setting. Each crystal was relaxed beforehand in r²SCAN+rVV10 in VASP. The learned potential PET-MAD ranked its faces and endings, and with D3 chose the arrangement, and but for magnetic metals and some other magnets set the film's thinning and inner displacements and each slab's far face, which DFT holds as they are. r²SCAN+rVV10 in our DFT code (PAW, 480 eV, dipole correction) relaxed up to 6 Å on each side of the interface, and the same atoms of each slab alone, for up to three pairs of endings. The values are those of the pair with the highest work of separation less the cost of its two cuts, which is the potential's less what the bare slabs gain in DFT.", "check_against_measurements": {"summary": "The works were compared with published values for 30 pairs. The 6 pairs of solid elements, whose values rest on estimated surface energies, were 0.27 J/m² off (root mean square), but the 24 of a metal on a carbide, nitride or boride, mostly measured as liquid drops and then raised by 28% (the median by which the solid metals' calculated surface energies exceed their liquids' measured surface tensions), were 1.3 J/m² too high on average, and their differences hardly beat predicting none (1.15 against 1.26 J/m²). The work functions of 41 faces, nearly all of elements, were 0.31 eV off, and 0.11 eV too low on average. Works between other compounds, and the distance, are unchecked. About a fifth of the library was added after this comparison: most of its magnets, ordered alloys and semimetals, every crystal of over 24 atoms, and those with Pr, Nd or a noble gas.", "properties": {"work of separation": {"bar": "missed, with an error in a change of 1.18 J/m², against a bar of 0.45 and 1.44 for predicting no change", "least_change_taken_as_resolved": "1.45 J/m²"}, "contact potential": {"bar": "missed, with an error in a change of 0.41 eV, against a bar of 0.30 and 0.82 for predicting no change", "least_change_taken_as_resolved": "0.45 eV"}}}, "warnings": ["Nothing tests how far the two crystals would react in time, or whether this interface could be grown. Other faces, endings or oxygen contents can give very different values."], "substrate": {"formula": "TiO", "space_group": "C2/m", "lattice_lengths_A": [9.291, 4.128, 5.825], "face": "(20-1)", "cells_in_the_ending": 1, "outer_planes_before_relaxing": "Ti₃O₂, TiO₃ at 2.1 Å, Ti at 2.3 Å", "on_the_relaxed_bare_face": "each element's outermost atom lies at a depth of 0.0 Å for O and 0.4 Å for Ti", "bare_work_function_eV": 2.81}, "film": {"formula": "Ni3Sn4", "space_group": "C2/m", "lattice_lengths_A": [12.135, 4.041, 5.201], "face": "(001)", "cells_in_the_ending": 1, "outer_planes_before_relaxing": "NiSn, Sn at 0.7 Å, Ni at 1.7 Å, Sn at 2.6 Å", "on_the_relaxed_bare_face": "each element's outermost atom lies at a depth of 0.0 Å for Sn and 0.0 Å for Ni", "note": "The lattice lengths are the unstrained crystal's, and the bare levels the strained film's.", "bare_work_function_eV": 4.38}, "fit": "1 cell of Ni₃Sn₄(001) on 1 of TiO(20-1), with [010] along [010], in 25.9 Å² and 51 atoms; the film is strained by +3.4% and +2.2% in the plane and −1.9% along its normal", "values": {"work_of_separation_J_per_m2": 2.51, "shortest_distance_across_A": 1.99, "contact_potential_eV": 1.58}, "standard_errors": {}, "definitions": {"work_of_separation_J_per_m2": "The energy to part the interface into two relaxed slabs, with the film still strained.", "shortest_distance_across_A": "The shortest distance between an atom of the substrate and one of the film.", "contact_potential_eV": "The film's work function less the substrate's, on the bare faces that join."}, "search": ["the learned potential PET-MAD, with D3's dispersion, relaxed 32 placings of 2 pairs of endings, and has a work of separation of 2.82 J/m² for this one", "TiO ends, before relaxing and in one cell of its face, in Ti₃O₂, TiO₃ at 2.1 Å, Ti at 2.3 Å", "Ni₃Sn₄ ends, before relaxing and in one cell of its face, in NiSn, Sn at 0.7 Å, Ni at 1.7 Å, Sn at 2.6 Å"], "other_endings": ["in the same DFT with TiO ending in TiO₃, Ti at 0.3 Å, Ti₃O₂ at 2.2 Å, which ranks 1.04 J/m² behind: contact potential +1.86 eV and work of separation 1.43 J/m², with a bare work function of 2.52 eV for TiO and Ni–Ti nearest across (its joined cell's furthest atom, of Ti, moved 0.45 Å)"], "bonding": "shortest distance across 1.99 Å (Ni–O, the film's atom first); contacts within 1.17 times their covalent radii and 0.7 Å of both atoms' shortest: Ni–O 3.9 per nm² at 1.99 Å, Sn–Ti 27.0 per nm² at 2.89–3.39 Å", "structure": {"cell_A": [[4.128, 0.0, 0.0], [2.064, 6.272, 0.0], [0.0, 0.0, 38.4]], "symbols": "Ti O O O Ti O Ti Ti Ti O Ti O O O Ti O Ti Ti Ti O Ti O O O Ti O Ti Ti Ti O Ni Sn Sn Ni Sn Sn Ni Ni Sn Sn Ni Sn Sn Ni Ni Sn Sn Ni Sn Sn Ni", "substrate_atoms": 30, "positions_from_the_learned_potential_A": [[4.12, 6.04, 6.72], [2.06, 1.86, 6.63], [4.12, 4.13, 6.65], [4.12, 0.03, 6.62], [4.12, 2.16, 6.76], [4.13, 6.19, 8.69], [4.13, 4.05, 8.69], [2.06, 2.05, 8.69], [2.06, 6.24, 8.7], [2.06, 4.14, 8.78], [4.13, 1.94, 10.65], [4.13, 4.07, 10.78], [2.06, 6.21, 10.78], [2.06, 2.07, 10.77], [2.06, 4.2, 10.89], [4.13, 2.01, 12.76], [2.07, 6.17, 12.8], [4.12, 4.12, 12.82], [2.07, 2.07, 12.84], [4.13, 6.23, 12.86], [2.06, 4.05, 14.73], [2.07, 6.17, 14.9], [2.06, 2.03, 14.87], [4.13, 4.17, 14.9], [2.07, 0.03, 14.96], [2.07, 4.15, 16.78], [2.07, 2.08, 16.91], [2.06, 6.22, 16.98], [4.13, 4.05, 16.97], [4.13, 2.02, 16.84], [4.12, 0.03, 31.73], [2.06, 1.59, 31.78], [4.12, 4.66, 31.36], [4.13, 2.29, 30.36], [2.06, 6.1, 29.31], [2.06, 2.79, 28.82], [4.13, 4.48, 28.65], [2.06, 4.91, 27.04], [2.06, 0.39, 26.93], [4.13, 3.3, 26.32], [4.13, 0.91, 25.39], [2.06, 4.79, 24.46], [2.06, 1.44, 23.84], [4.13, 3.19, 23.73], [2.06, 3.6, 22.13], [4.13, 5.33, 22.0], [4.13, 1.98, 21.43], [2.06, 5.88, 20.43], [2.06, 3.45, 19.6], [2.06, 0.02, 18.97], [4.13, 1.95, 18.84]], "relaxed_positions_A": [[4.12, 6.04, 6.72], [2.06, 1.86, 6.63], [4.12, 4.13, 6.65], [4.12, 0.03, 6.62], [4.12, 2.16, 6.76], [4.13, 6.19, 8.69], [4.13, 4.05, 8.69], [2.06, 2.05, 8.69], [2.06, 6.24, 8.7], [2.06, 4.14, 8.78], [4.13, 1.94, 10.65], [4.13, 4.07, 10.78], [2.06, 6.21, 10.78], [2.06, 2.07, 10.77], [2.06, 4.2, 10.89], [4.13, 2.01, 12.76], [2.06, 6.17, 12.8], [4.13, 4.13, 12.82], [2.06, 2.08, 12.83], [4.13, 6.24, 12.87], [2.06, 4.04, 14.69], [2.06, 6.16, 14.88], [2.06, 2.07, 14.88], [4.13, 4.26, 14.89], [2.06, 0.11, 14.99], [2.06, 4.21, 16.74], [2.06, 2.14, 16.95], [2.06, 6.28, 16.91], [4.13, 4.14, 16.97], [4.13, 2.07, 16.86], [4.12, 0.09, 31.73], [2.06, 1.65, 31.78], [4.12, 4.72, 31.36], [4.13, 2.35, 30.37], [2.06, 6.16, 29.31], [2.06, 2.85, 28.82], [4.13, 4.54, 28.65], [2.06, 4.97, 27.05], [2.06, 0.45, 26.94], [4.13, 3.36, 26.32], [4.13, 0.97, 25.39], [2.06, 4.85, 24.46], [2.06, 1.5, 23.84], [4.13, 3.25, 23.73], [2.06, 3.68, 22.13], [4.13, 5.42, 22.0], [4.13, 2.05, 21.42], [2.06, 5.94, 20.42], [2.06, 3.5, 19.58], [2.06, 0.02, 18.93], [4.13, 1.94, 18.84]], "largest_force_eV_per_A": 0.069}, "run_times": ["structure search with the learned potential PET-MAD and D3 (51 atoms): 175 s on 16 vCPUs (AMD EPYC).", "r²SCAN+rVV10 relaxation of a slab in our DFT code, 5 runs (21 to 51 atoms): 30 to 164 s each on 16 vCPUs (AMD EPYC).", "r²SCAN+rVV10 single point of a slab in our DFT code, 5 runs (21 to 51 atoms): 22 to 106 s each on 16 vCPUs (AMD EPYC, Intel Xeon)."]}